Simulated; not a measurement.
{"material": "ZrO2 with Y on 6.25% of the cation sites, compensating vacancies on 1.56% of the O sites and uncompensated vacancies on 1.56% of the O sites, stress-free", "wanted": "its permittivity, stiffness and piezoelectric constants", "series": ["ZrO2 with 2 Y on cation sites, 1 anion vacancy and n uncompensated anion vacancies, in a cell of 32 formula units, stress-free: the number n changes", "Fluorite oxides with 2 Y on cation sites, 1 anion vacancy and 1 uncompensated anion vacancy, in a cell of 32 formula units, stress-free: the host changes", "ZrO2 with 2 X on cation sites, 1 anion vacancy and 1 uncompensated anion vacancy, in a cell of 32 formula units, stress-free: the element X changes"], "method": "Plane-wave PAW DFT in our DFT code, at 0 K, in a neutral periodic cell of 32 formula units, Zr30Y2O62, with a smooth cutoff centred at 570 eV (510 in HSE06). Structures were searched with the learned potential PET-MAD, and relaxed on the forces of r²SCAN+rVV10. The cations are in one fixed quasi-random arrangement. Vacancies and guest anions are on the lowest sites that a search of each stress-free phase found. The search for the tetragonal phase leans against forms in which Hf and Zr lose their eighth bond, so such a form can lie lower. The cell's edges are relaxed and its angles held, but for the monoclinic one. Values in r²SCAN, PBEsol, LDA and HSE06 are each relaxed again in that functional, on its own lattice. Gaps are between the last filled and the first empty level on four k-points that include Γ, after a search for lower electronic states. Optical permittivities and Born charges are by perturbation theory, on k-points that our DFT code refines. The ions' harmonic response, the stiffness and the Berry phases are by finite differences on the k-point (¼, ¼, ¼), and in HSE06 on those four points.", "definitions": "Permittivities are relative and at fixed strain, stiffnesses are at fixed field, and piezoelectric constants are the proper ones. All are those of one domain, with no part from moving walls, hopping defects or a change of phase. Axes 1, 2 and 3 are x, y and z, which lie along or near each cell's a, b and c. In the polar phase a is the long axis, and c points along the polarisation as counted from the fluorite structure. The tetragonal phase has a cell like the fluorite's, and its fourfold axis is that of its largest shift, which is usually a. d33f is along c, with the plane across it clamped. A mean is a third of the trace. The effective polar frequency is that at which one vibration with all the Born charges' strength would give the ions' part of the permittivity. The shifts are means along axis 3, for a field or a strain along it, and linearity is tested only there. Coordinations are Hoppe's effective ones.", "known_errors": ["Mean errors of r²SCAN+rVV10 against measurements at room temperature, with marks that were set beforehand: monoclinic and polar fluorites' static permittivity, 17% on 4 values (mark 25%); bulk yttria-stabilised zirconia's static permittivity, 21% on 4 values (mark 20%) and 44% on 1 change with doping, which misses; doped tetragonal and cubic films' static permittivity, 41% on 6 values (mark 25%), which misses; yttria-stabilised zirconia's optical permittivity, 9% on 1 value (mark 10%).", "For HfO2 and its alloys alone, the sizes were off by these amounts: static permittivity −31 to +145% (8 values).", "For ZrO2 and its alloys alone, the sizes were off by these amounts: static permittivity −11 to +27% (6 values); optical permittivity +9% (1 value).", "Laboratories differ by up to about half on these permittivities. Stiffnesses, piezoelectric constants, strained films and uncompensated vacancies weren't checked against measurements.", "Against denser k-meshes, in one or two doped cells, the semilocal permittivities, stiffnesses and e33 moved by 0.2% at most, and the shears' e by under 2%, but the one k-point splits tetragonal HfO2's two equal principal values by up to 6%.", "In 16 polar cells VASP, along our DFT code's patterns of shifts, differed on average by 2.9% in the ions' part of ε33, 3.7% in e33 and 0.6% in C33.", "In 3 doped hafnias, the standard deviation between two or three quasi-random arrangements was 0 to 2% in the monoclinic phase's mean static permittivity, 1 to 5% in the polar one's, 18 to 39% in the tetragonal one's and 7 to 43% in e33.", "In 5 doped zirconias, the standard deviation between two or three quasi-random arrangements was 0 to 1% in the monoclinic phase's mean static permittivity, 1 to 10% in the polar one's, 2 to 7% in the tetragonal one's and 3 to 32% in e33."], "phases": {"polar orthorhombic (Pca2₁)": {"mean_static_permittivity": {"r²SCAN+rVV10": 26.0, "r²SCAN": 26.6, "PBEsol": 27.4, "LDA": 26.1, "HSE06": 25.5}, "static_permittivity_11_22_33": {"r²SCAN+rVV10": [21.3, 26.7, 29.9], "r²SCAN": [21.8, 27.7, 30.3], "PBEsol": [22.6, 28.6, 30.8], "LDA": [21.4, 26.8, 30.1], "HSE06": [21.0, 26.5, 29.1]}, "mean_optical_permittivity": {"r²SCAN+rVV10": 5.18, "r²SCAN": 5.15, "PBEsol": 5.68, "LDA": 5.67, "HSE06": 4.77}, "e33_C_per_m2": {"r²SCAN+rVV10": -1.61, "r²SCAN": -1.37, "PBEsol": -1.49, "LDA": -1.71, "HSE06": -1.22}, "e31_C_per_m2": {"r²SCAN+rVV10": -0.91, "r²SCAN": -1.17, "PBEsol": -0.76, "LDA": -0.19, "HSE06": -1.22}, "e32_C_per_m2": {"r²SCAN+rVV10": -1.61, "r²SCAN": -1.56, "PBEsol": -1.46, "LDA": -1.37, "HSE06": -1.42}, "e15_C_per_m2": {"r²SCAN+rVV10": -0.1, "r²SCAN": -0.16, "PBEsol": -0.1, "LDA": 0.02, "HSE06": -0.17}, "e24_C_per_m2": {"r²SCAN+rVV10": 0.76, "r²SCAN": 0.76, "PBEsol": 0.82, "LDA": 0.85, "HSE06": 0.67}, "d33_pm_per_V": {"r²SCAN+rVV10": -3.3, "r²SCAN": -2.3, "PBEsol": -3.2, "LDA": -4.5, "HSE06": -1.8}, "d31_pm_per_V": {"r²SCAN+rVV10": -0.1, "r²SCAN": -1.6, "PBEsol": 0.3, "LDA": 2.7, "HSE06": -2.1}, "d32_pm_per_V": {"r²SCAN+rVV10": -3.2, "r²SCAN": -2.9, "PBEsol": -3.1, "LDA": -3.2, "HSE06": -2.3}, "d15_pm_per_V": {"r²SCAN+rVV10": -1.3, "r²SCAN": -2.2, "PBEsol": -1.3, "LDA": 0.4, "HSE06": -2.5}, "d24_pm_per_V": {"r²SCAN+rVV10": 9.5, "r²SCAN": 9.7, "PBEsol": 11.1, "LDA": 11.0, "HSE06": 8.3}, "d33f_pm_per_V": {"r²SCAN+rVV10": -4.47, "r²SCAN": -3.75, "PBEsol": -4.23, "LDA": -4.7, "HSE06": -3.17}, "C11_C22_C33_GPa": {"r²SCAN+rVV10": [350, 367, 359], "r²SCAN": [332, 367, 363], "PBEsol": [339, 355, 348], "LDA": [367, 374, 361], "HSE06": [330, 382, 379]}, "C23_C13_C12_GPa": {"r²SCAN+rVV10": [123, 113, 144], "r²SCAN": [123, 105, 134], "PBEsol": [123, 114, 142], "LDA": [132, 131, 160], "HSE06": [127, 102, 132]}, "C44_C55_C66_GPa": {"r²SCAN+rVV10": [80, 75, 106], "r²SCAN": [78, 70, 102], "PBEsol": [74, 71, 100], "LDA": [78, 78, 106], "HSE06": [81, 69, 103]}, "Hill_bulk_and_shear_moduli_GPa": {"r²SCAN+rVV10": [204, 97], "r²SCAN": [198, 94], "PBEsol": [200, 91], "LDA": [216, 96], "HSE06": [201, 97]}, "gap_eV": {"r²SCAN+rVV10": 1.49, "r²SCAN": 1.53, "PBEsol": 1.24, "LDA": 1.19, "HSE06": 2.18}, "lattice_constants_A": {"r²SCAN+rVV10": [5.276, 5.074, 5.105], "r²SCAN": [5.29, 5.085, 5.12], "PBEsol": [5.26, 5.063, 5.093], "LDA": [5.215, 5.028, 5.053], "HSE06": [5.272, 5.07, 5.105]}, "what_explains_them_in_r²SCAN+rVV10": {"volume_per_cation_site_A3": 34.16, "density_g_per_cm3": 5.933, "by_element": {"Y": {"coordination": 6.4, "bond_A": 2.259, "bader_charge_e": 2.24, "mean_born_charge_e": 4.06, "shift_against_O_pm_per_MV_per_cm": 1.47, "shift_against_O_pm_per_percent_of_strain": -1.89}, "Zr": {"coordination": 6.5, "bond_A": 2.143, "bader_charge_e": 2.65, "mean_born_charge_e": 5.29, "shift_against_O_pm_per_MV_per_cm": 1.07, "shift_against_O_pm_per_percent_of_strain": -1.17}, "O": {"coordination": 3.4, "bond_A": 2.147, "bader_charge_e": -1.35, "mean_born_charge_e": -2.69}}, "largest_shear_stress_that_the_held_shape_leaves_GPa": 0.6, "anions'_mean_polar_shift_A": 0.269, "vacancies'_and_guest_anions'_sites": [{"what": "anion vacancy", "bonded_sites": ["Y", "Zr", "Zr"], "nearest_dopant_A": 2.0, "nearest_vacancy_A": 4.2}, {"what": "anion vacancy", "bonded_sites": ["Zr", "Zr", "Zr", "Zr"], "nearest_dopant_A": 5.6, "nearest_vacancy_A": 4.2}], "effective_polar_frequency_per_cm": 296, "ions'_part_of_the_permittivity_33": {"linear": 24.7, "between fields of ±1 MV/cm": 24.8}, "with_the_ions_clamped": {"e33_C_per_m2": 0.6, "C33_GPa": 411}, "ions'_part_of_e33_C_per_m2": {"linear": -2.22, "between strains of ±0.5%": -2.22}}}, "tetragonal (P4₂/nmc)": {"mean_static_permittivity": {"r²SCAN+rVV10": 38.9, "r²SCAN": 43.0, "PBEsol": 41.5, "LDA": 35.2, "HSE06": 40.7}, "static_permittivity's_principal_values": {"r²SCAN+rVV10": [21.7, 45.8, 49.2], "r²SCAN": [21.6, 51.7, 55.6], "PBEsol": [23.5, 47.8, 53.0], "LDA": [24.1, 38.5, 43.2], "HSE06": [21.8, 48.2, 52.1]}, "mean_optical_permittivity": {"r²SCAN+rVV10": 5.25, "r²SCAN": 5.21, "PBEsol": 5.77, "LDA": 5.82, "HSE06": 4.84}, "Hill_bulk_and_shear_moduli_GPa": {"r²SCAN+rVV10": [192, 74]}, "gap_eV": {"r²SCAN+rVV10": 1.38, "r²SCAN": 1.41, "PBEsol": 1.07, "LDA": 0.98, "HSE06": 2.06}, "lattice_constants_A": {"r²SCAN+rVV10": [5.177, 5.093, 5.103], "r²SCAN": [5.2, 5.105, 5.114], "PBEsol": [5.155, 5.08, 5.09], "LDA": [5.094, 5.042, 5.052], "HSE06": [5.176, 5.087, 5.096]}, "share_of_Hf_and_Zr_with_eight_bonds_of_those_that_vacancies_allow": {"r²SCAN+rVV10": 1.0, "r²SCAN": 1.0, "PBEsol": 1.0, "LDA": 1.0, "HSE06": 1.0}, "what_explains_them_in_r²SCAN+rVV10": {"volume_per_cation_site_A3": 33.64, "density_g_per_cm3": 6.027, "by_element": {"Y": {"coordination": 7.8, "bond_A": 2.317, "bader_charge_e": 2.26, "mean_born_charge_e": 4.02, "shift_against_O_pm_per_MV_per_cm": 1.4}, "Zr": {"coordination": 6.7, "bond_A": 2.157, "bader_charge_e": 2.65, "mean_born_charge_e": 5.37, "shift_against_O_pm_per_MV_per_cm": 1.61}, "O": {"coordination": 3.4, "bond_A": 2.165, "bader_charge_e": -1.36, "mean_born_charge_e": -2.73}}, "largest_shear_stress_that_the_held_shape_leaves_GPa": 0.7, "anions'_mean_tetragonal_shift_along_a_b_c_A": [0.22, 0.01, 0.06], "vacancies'_and_guest_anions'_sites": [{"what": "anion vacancy", "bonded_sites": ["Zr", "Zr", "Zr", "Zr"], "nearest_dopant_A": 4.2, "nearest_vacancy_A": 3.6}, {"what": "anion vacancy", "bonded_sites": ["Zr", "Zr", "Zr", "Zr"], "nearest_dopant_A": 4.0, "nearest_vacancy_A": 3.6}], "effective_polar_frequency_per_cm": 234, "ions'_part_of_the_permittivity_33": {"linear": 40.6, "between fields of ±1 MV/cm": 40.7}}}, "monoclinic (P2₁/c)": {"mean_static_permittivity": {"r²SCAN+rVV10": 19.4, "r²SCAN": 19.8, "PBEsol": 20.3, "LDA": 19.3, "HSE06": 19.0}, "static_permittivity's_principal_values": {"r²SCAN+rVV10": [16.4, 20.0, 21.8], "r²SCAN": [16.9, 20.3, 22.2], "PBEsol": [17.2, 20.8, 23.0], "LDA": [16.3, 19.8, 21.8], "HSE06": [16.5, 19.3, 21.2]}, "mean_optical_permittivity": {"r²SCAN+rVV10": 4.99, "r²SCAN": 4.95, "PBEsol": 5.43, "LDA": 5.45, "HSE06": 4.59}, "Hill_bulk_and_shear_moduli_GPa": {"r²SCAN+rVV10": [173, 84]}, "gap_eV": {"r²SCAN+rVV10": 1.73, "r²SCAN": 1.76, "PBEsol": 1.46, "LDA": 1.39, "HSE06": 2.39}, "lattice_constants_A": {"r²SCAN+rVV10": [5.32, 5.165, 5.226], "r²SCAN": [5.353, 5.187, 5.222], "PBEsol": [5.317, 5.16, 5.209], "LDA": [5.264, 5.119, 5.178], "HSE06": [5.341, 5.18, 5.198]}, "what_explains_them_in_r²SCAN+rVV10": {"angles_deg": [90.0, 90.0, 99.1], "volume_per_cation_site_A3": 35.45, "density_g_per_cm3": 5.718, "by_element": {"Y": {"coordination": 6.8, "bond_A": 2.27, "bader_charge_e": 2.24, "mean_born_charge_e": 3.96, "shift_against_O_pm_per_MV_per_cm": 0.54}, "Zr": {"coordination": 6.5, "bond_A": 2.137, "bader_charge_e": 2.64, "mean_born_charge_e": 5.21, "shift_against_O_pm_per_MV_per_cm": 0.57}, "O": {"coordination": 3.4, "bond_A": 2.144, "bader_charge_e": -1.35, "mean_born_charge_e": -2.65}}, "largest_shear_stress_that_the_held_shape_leaves_GPa": 0.3, "vacancies'_and_guest_anions'_sites": [{"what": "anion vacancy", "bonded_sites": ["Zr", "Zr", "Zr"], "nearest_dopant_A": 3.6, "nearest_vacancy_A": 4.3}, {"what": "anion vacancy", "bonded_sites": ["Zr", "Zr", "Zr", "Zr"], "nearest_dopant_A": 4.6, "nearest_vacancy_A": 4.3}], "effective_polar_frequency_per_cm": 348, "ions'_part_of_the_permittivity_33": {"linear": 14.9, "between fields of ±1 MV/cm": 15.0}}}}, "changes": {"from": "ZrO2 with Y on 6.25% of the cation sites and compensating vacancies on 1.56% of the O sites, stress-free", "the polar phase's mean static permittivity": {"r²SCAN+rVV10": 0.7, "r²SCAN": 0.6, "PBEsol": 0.9, "LDA": 1.1, "HSE06": 0.5, "methods_agree_on_the_sign": "yes"}, "the polar phase's e33, in C/m²": {"r²SCAN+rVV10": -0.09, "r²SCAN": -0.06, "PBEsol": -0.1, "LDA": -0.08, "HSE06": -0.02, "methods_agree_on_the_sign": "yes"}, "the polar phase's d33 with its plane clamped, in pm/V": {"r²SCAN+rVV10": -0.35, "r²SCAN": -0.23, "PBEsol": -0.33, "LDA": -0.3, "HSE06": -0.08, "methods_agree_on_the_sign": "yes"}, "the tetragonal phase's mean static permittivity": {"r²SCAN+rVV10": -2.0, "r²SCAN": -3.6, "PBEsol": -1.8, "LDA": -0.5, "HSE06": -2.7, "methods_agree_on_the_sign": "yes"}, "the monoclinic phase's mean static permittivity": {"r²SCAN+rVV10": 0.1, "r²SCAN": 0.1, "PBEsol": 0.1, "LDA": 0.3, "HSE06": 0.0, "methods_agree_on_the_sign": "too close to tell"}}, "r²SCAN+rVV10_structure_of_the_polar_phase": {"cell_A": [[10.552, 0.0, 0.0], [0.0, 10.147, 0.0], [0.0, 0.0, 10.211]], "fractional_positions": {"Y": "0.9874 0.9950 0.9969; 0.7650 0.4875 0.7420", "Zr": "0.9854 0.9909 0.5013; 0.0173 0.7551 0.7504; 0.0174 0.7583 0.2494; 0.9841 0.4918 0.9999; 0.9861 0.4905 0.4973; 0.0151 0.2588 0.7512; 0.0162 0.2599 0.2501; 0.7639 0.9879 0.7473; 0.7673 0.9945 0.2541; 0.7393 0.7682 0.0158; 0.7366 0.7591 0.4973; 0.7658 0.4913 0.2499; 0.7352 0.2583 0.0015; 0.7349 0.2552 0.4977; 0.4851 0.9918 0.9962; 0.4857 0.9939 0.4991; 0.4943 0.7635 0.7342; 0.5142 0.7582 0.2493; 0.4857 0.4909 0.0036; 0.4887 0.4882 0.5038; 0.5156 0.2565 0.7520; 0.5150 0.2578 0.2498; 0.2605 0.9938 0.7503; 0.2659 0.9922 0.2496; 0.2348 0.7569 0.9998; 0.2335 0.7569 0.4978; 0.2683 0.4899 0.7538; 0.2670 0.4908 0.2523; 0.2332 0.2604 0.0045; 0.2349 0.2562 0.5008", "O": "0.8564 0.8497 0.8720; 0.8848 0.8528 0.6245; 0.8680 0.8563 0.3765; 0.8787 0.8523 0.1317; 0.9286 0.5967 0.8254; 0.8251 0.5935 0.5565; 0.9363 0.5881 0.3134; 0.8123 0.5895 0.0636; 0.8716 0.3467 0.8772; 0.8863 0.3526 0.6206; 0.8649 0.3565 0.3735; 0.8846 0.3606 0.1262; 0.9285 0.0878 0.8020; 0.8115 0.0829 0.5636; 0.9339 0.0921 0.3237; 0.8123 0.0963 0.0799; 0.6124 0.8624 0.8724; 0.6249 0.8896 0.6236; 0.6153 0.8914 0.3742; 0.6330 0.9002 0.1259; 0.5866 0.6446 0.5954; 0.6836 0.6606 0.3203; 0.5722 0.6580 0.0728; 0.6140 0.3914 0.8764; 0.6298 0.3821 0.6193; 0.6164 0.3953 0.3735; 0.6345 0.3919 0.1258; 0.6779 0.1490 0.8272; 0.5667 0.1559 0.5737; 0.6801 0.1593 0.3221; 0.5623 0.1596 0.0696; 0.3601 0.8557 0.8656; 0.3655 0.8570 0.3780; 0.3879 0.8564 0.1212; 0.4422 0.5920 0.8295; 0.3354 0.6096 0.5890; 0.4342 0.5946 0.3308; 0.3209 0.5932 0.0774; 0.3664 0.3559 0.8760; 0.3841 0.3578 0.6255; 0.3676 0.3578 0.3779; 0.3830 0.3562 0.1273; 0.4321 0.0879 0.8191; 0.3170 0.0861 0.5705; 0.4326 0.0911 0.3186; 0.3170 0.0881 0.0677; 0.1181 0.8857 0.8688; 0.1397 0.8901 0.6220; 0.1153 0.8938 0.3745; 0.1406 0.8877 0.1278; 0.1838 0.6525 0.8247; 0.0730 0.6540 0.5734; 0.1834 0.6566 0.3241; 0.0662 0.6609 0.0694; 0.1174 0.3947 0.8761; 0.1380 0.3936 0.6257; 0.1182 0.3917 0.3758; 0.1354 0.4014 0.1269; 0.1792 0.1580 0.8268; 0.0689 0.1578 0.5709; 0.1849 0.1589 0.3221; 0.0713 0.1708 0.0778"}}, "run_times": ["one phase's search with PET-MAD, and its r²SCAN+rVV10 relaxations in our DFT code, 3 runs (95 atoms): 616 to 722 s each on 4 vCPUs (AMD EPYC).", "one phase's search with PET-MAD, and its r²SCAN+rVV10 relaxations in our DFT code, 3 runs (95 atoms): 904 to 1,061 s each on 8 vCPUs (AMD EPYC).", "r²SCAN+rVV10 single points in our DFT code with a vacancy on each distinct site, and relaxations with steps from PET-MAD, 3 runs (94 atoms): 1,576 to 2,017 s each on 8 vCPUs (AMD EPYC).", "r²SCAN+rVV10 relaxations and responses to fields and strains, for 3 phases, in our DFT code (94 atoms): 184 s on one H200.", "the phases relaxed again in r²SCAN, in our DFT code, with steps from PET-MAD (94 atoms): 279 s on 8 vCPUs (AMD EPYC).", "r²SCAN relaxations and responses to fields and strains, for 3 phases, in our DFT code (94 atoms): 106 s on one H200.", "the phases relaxed again in PBEsol, in our DFT code, with steps from PET-MAD (94 atoms): 261 s on 8 vCPUs (AMD EPYC).", "PBEsol relaxations and responses to fields and strains, for 3 phases, in our DFT code (94 atoms): 86 s on one H200.", "the phases relaxed again in LDA, in our DFT code, with steps from PET-MAD (94 atoms): 188 s on 8 vCPUs (AMD EPYC).", "LDA relaxations and responses to fields and strains, for 3 phases, in our DFT code (94 atoms): 70 s on one H200.", "HSE06 relaxations and responses to fields and strains, for 3 phases, in our DFT code (94 atoms): 367 s on one H200."]}